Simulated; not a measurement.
{"formula": "Ca4Ti4O11", "space_group": "P1", "property": "surface energy and work function", "of": {"face": "(1 0 0)", "terminations": ["2 O, with O at 0.76 Å beneath it as cut", "O, with O at 0.09 Å and O at 0.78 Å beneath it as cut"]}, "method": {"name": "r²SCAN on a slab", "program": "dft", "known_error": "In our r²SCAN tests on four faces of Fe and Ni, work functions were 0.25 to 1.0 eV too low, and Fe's mean surface energy matched measurement; other magnets' are untested."}, "notes": ["The slab was started in the crystal's magnetic order, and no other was tried at the face.", "The surface stress is rough: in our test on one face of a metal, it went from 0.8 to 1.9 N/m with the mesh and the thickness.", "The slab's two sides differ, so its energy and stress are their means, and any pair of numbers is in the order of the terminations.", "The slab's atoms weren't shaken in DFT, so any distortion that orders the orbitals at the face may have been missed. In our tests with a U on six faces whose ions have a choice of orbitals, shaking lowered two surface energies, by 12 and 23%.", "The slab is bare and stoichiometric. A learned potential (PET-OMat) chose its cut and starting positions, from which r²SCAN relaxed it, with its middle held. A reconstruction may have been missed, and no other thickness was tried.", "The remaining notes are on the crystal's structure and ground state.", "Without a U, r²SCAN can turn an insulating oxide or halide with moments into a metal.", "r²SCAN can give a metal moments that are too large, or that the real one lacks, and can choose the wrong order."], "caution": "Some of these results are doubtful; see the notes after them.", "structure": {"cell": {"a": 5.387, "b": 5.472, "c": 7.652, "alpha": 89.98, "beta": 89.75, "gamma": 90.18}, "sites": [["Ca", "1a", 0, 0, 0], ["Ca", "1a", 0.0021, 0.0762, 0.4858], ["Ca", "1a", 0.5005, 0.5905, 0.484], ["Ca", "1a", 0.5144, 0.4963, 0.0123], ["Ti", "1a", 0.008, 0.539, 0.2442], ["Ti", "1a", 0.5025, 0.0435, 0.2461], ["Ti", "1a", 0.5128, 0.0232, 0.7502], ["Ti", "1a", 0.9872, 0.5487, 0.7471], ["O", "1a", 0.0828, 0.5545, 0.9921], ["O", "1a", 0.2075, 0.8318, 0.7051], ["O", "1a", 0.2145, 0.8316, 0.2813], ["O", "1a", 0.3001, 0.3348, 0.2855], ["O", "1a", 0.4246, 0.0689, 0.9927], ["O", "1a", 0.5699, 0.0299, 0.4992], ["O", "1a", 0.6983, 0.7375, 0.7893], ["O", "1a", 0.7149, 0.7524, 0.2127], ["O", "1a", 0.7966, 0.2444, 0.7829], ["O", "1a", 0.7976, 0.2504, 0.2073], ["O", "1a", 0.9389, 0.5162, 0.4986]], "relaxed_in": "r²SCAN", "starting_structure": "a calculated one from the Open Quantum Materials Database", "slab": {"atoms": 38, "thickness_A": 10.8, "surface_cell": {"a": 5.47, "b": 7.65, "gamma": 90.0}}}, "values": {"mean_surface_energy_J_per_m2": 1.13, "work_function_eV": [3.61, 2.6], "mean_tensile_surface_stress_averaged_over_directions_N_per_m": 1.2, "outer_atoms_move_out_from_slab_middle_A": [{"O": {"least": -0.41, "greatest": -0.24}}, {"O": -0.06}]}, "ground_state": {"method": "r²SCAN", "program": "dft", "energy_above_hull_meV_per_atom": 56, "magnetic_order": "ferromagnetic"}, "notes_on_the_results": {"notes": ["The cut breaks 14.3 Ca–O (2.34 to 2.70 Å) and 9.6 Ti–O (1.90 to 1.98 Å) bonds per nm², besides 7.2 Ca–O (3.08 to 3.15 Å) contacts, for the two new faces together.", "In r²SCAN+U (U = 1.4 eV on Ti) the crystal has a gap of 0.21 eV. Here it's relaxed and cut without the U, which our slabs keep only for closed shells, or for magnets with a clear gap. The slab's d or f electrons may still have settled in other orbitals than the crystal's, which isn't checked directly.", "Another cut of this face gives 1.11 J/m², as the mean of its two sides."]}, "run_times": {"this_property": ["The learned potential PET-OMat, first guess at the structure, which DFT may not use (19 atoms): 11 s on 4 vCPUs (AMD EPYC).", "The learned potential PET-OMat, screening and relaxations of candidate slabs, 3 runs (at most 96 atoms): from 3.0 min (1 face) to 7.1 min (15 faces) on 16 vCPUs (AMD EPYC), summing to 14 min.", "r²SCAN relaxation in a fixed cell, 4 runs (38 atoms, spin-polarised, cell with vacuum): from 2.9 min (49 k-points, 6 steps) to 5.4 min (35 k-points, 10 steps) on 16 vCPUs (AMD EPYC), summing to 15 min.", "r²SCAN single point, 6 runs (spin-polarised): from 2.5 min (19 atoms, 990 k-points) to 5.2 min (38 atoms, 80 k-points, cell with vacuum) on 16 vCPUs (AMD EPYC), summing to 25 min.", "r²SCAN single point (19 atoms, 1,056 k-points, spin-polarised): 12 s on one H100 GPU.", "Together these used 14 vCPU-hours and 12 s of an H100.", "These runs were for 4 cuts of its faces together."]}}